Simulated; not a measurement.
{"formula": "DyBi2O4Cl", "space_group": "P4/mmm", "property": "quasiparticle band gap", "method": {"name": "G₀W₀ from r²SCAN, without phonons or spin–orbit coupling, but for the values that name the coupling", "program": "our DFT code", "known_error": "In our tests on nine simple compounds of Tl, Pb or Bi, G₀W₀ from r²SCAN was 0.3 eV too wide on average with spin–orbit coupling."}, "notes": ["The 4f electrons of Dy are held in the core, so this is the gap between the other bands, and any 4f level inside it is missed. There is no harder PAW file with that core, so every run has the usual one for Dy.", "Spin–orbit coupling on Bi can narrow the gap by tenths of an eV or more where its p or d states form a band edge, above all a degenerate one.", "Excitons absorb light below this gap: by some tens of meV in a covalent semiconductor, by up to several tenths of an eV in an oxide, and by 1 to 4 eV where molecular ions or separate groups, such as NO₂⁻ or VO₄³⁻, hold them.", "Our DFT code gives the quasiparticle levels, and our own scripts extrapolate them in plane waves and k-points and interpolate them onto a denser mesh of k-points.", "The remaining notes are on the crystal's structure and ground state.", "Dy is calculated as trivalent, with its 4f electrons held in the core, so their moment and levels are left out. Its PAW file is pslibrary's, regenerated with an added f projector that was set by agreement with VASP.", "The ground state's values with spin–orbit coupling are our DFT code's without it, plus the changes that VASP finds in r²SCAN, since our DFT code can't add it with our PAW files that hold 4f electrons in the core."], "caution": "Some of these results are doubtful; see the notes after them.", "structure": {"cell": {"a": 3.858, "c": 8.976}, "sites": [["Dy", "1a", 0, 0, 0], ["Bi", "2h", 0.5, 0.5, 0.2771], ["O", "4i", 0, 0.5, 0.1534], ["Cl", "1b", 0, 0, 0.5]], "relaxed_in": "r²SCAN", "starting_structure": "a measured one from the Crystallography Open Database"}, "values": {"band_gap_eV": 2.88, "gap_type": "indirect", "valence_top_at": "R", "conduction_bottom_at": "Γ", "least_direct_gap_eV": 3.1, "least_direct_gap_at": "Γ", "numerical_error_eV": 0.06, "quasiparticle_weight_at_valence_top": 0.78, "quasiparticle_weight_at_conduction_bottom": 0.83, "gap_between_the_same_states_in_r²SCAN_eV": 1.87, "gap_between_the_same_states_with_bare_exchange_eV": 8.5, "band_gap_with_spin_orbit_eV": 2.72, "least_direct_gap_with_spin_orbit_eV": 2.95}, "ground_state": {"method": "r²SCAN", "program": "our DFT code", "energy_above_hull_meV_per_atom": 0, "band_gap_eV": 1.88, "band_gap_with_spin_orbit_eV": 1.72, "magnetic_order_without_4f_moments": "none"}, "notes_on_the_results": {"notes": ["On 64 k-points, with the screening and the empty bands cut off at 100 eV, G₀W₀'s gap is an unconverged 2.45 eV. Extrapolating the mesh, from 16 and 64 points, changes that by +0.01 eV. Extrapolating the basis, by runs with harder PAW files and cutoffs of up to 400 eV on a coarser mesh, and by a remainder that is fitted to higher cutoffs in small cells, changes it by +0.42 eV. The numerical error is about ±0.06 eV, mostly from the basis.", "The gap with spin–orbit coupling is G₀W₀'s, less the 0.16 eV that the coupling takes from the gap in VASP's r²SCAN on this structure. That is only an estimate, and may be too wide, since VASP's band edges weren't searched for. The least direct gap with it is estimated in the same way. The coupling can't be added in our DFT code, since our PAW files with 4f electrons in the core are only scalar-relativistic.", "The remaining notes are on the crystal's structure and ground state.", "The ground state's band edges weren't searched for again with spin–orbit coupling, so its gap with that may be too wide."]}, "run_times": {"this_property": ["Our DFT code, G₀W₀@r²SCAN quasiparticle energies with their ground state, 5 runs (8 atoms): from 10 s (4 k-points, 339 bands, 100 eV screening cutoff) to 43 s (4 k-points, 1,316 bands, 260 eV screening cutoff) on 4 vCPUs (AMD EPYC), summing to 1.9 min.", "Our DFT code, G₀W₀@r²SCAN quasiparticle energies with their ground state (8 atoms, 4 k-points, 2,470 bands, 400 eV screening cutoff): 31 s on 16 vCPUs (AMD EPYC).", "Our DFT code, r²SCAN single point with band energies (8 atoms, 72 k-points, bands at 6 k-points): 6 s on 4 vCPUs (AMD EPYC).", "Together these used 16 vCPU-minutes."]}}